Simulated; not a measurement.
{"formula": "NiCrTe2", "space_group": "P2_1/c", "property": "magnetic ground state among collinear orders", "method": {"name": "r²SCAN+rVV10", "program": "dft", "known_error": "On metals of V to Ni other than oxides and halides in our tests, it told rightly whether a magnet has a net moment or is an antiferromagnet in 82 of 96, made strong magnets' net moments 14% too large on average, and gave moments to 13 of 22 that have no magnetic order. Its competing phases and elements may have used any of our builds. Put on one zero, their energies agreed within 0.13 meV per atom in nine of ten, but about one magnetic run in fifty ended in another state."}, "notes": ["The moments are spins alone, and a site's is that within a sphere whose radius is about 0.4 of its atom's shortest bond.", "A label such as Te1 counts that element's sites, in the structure's order.", "The values with spin–orbit coupling rest on a further run, with no atom moved and the spins started along c. All the others leave it out.", "Plain r²SCAN's moments in the antiferromagnetic metals that we tested were about right where the measured ones are large, but 1 to 2 μB too high where those are about 2 μB or less. Plain r²SCAN also gives moments, small or large, to many metals that have no magnetic order."], "caution": "Some of these results are doubtful; see the notes after them.", "values": {"magnetic_order": "antiferromagnetic", "kind_of_order_is_decided_in_this_method": true, "net_moment_μB_per_formula_unit": 0.0, "site_moments_μB": {"Ni": [0.15, -0.15], "Cr": [3.1, -3.1], "Te1": [0.04, -0.04]}, "with_spin_orbit": {"sizes_of_spin_moments_μB": {"Cr": 3.11}}, "without_it_on_the_same_k_points": {"sizes_of_spin_moments_μB": {"Cr": 3.1}}, "list_of_orders": [{"order": "spins opposed in none of the Cr–Cr pairs at 3.21 Å, none at 3.31 Å and all at 6.81 Å", "energy_meV_per_magnetic_atom": -14.2}, {"order": "parallel spins on Cr with Ni opposed", "energy_meV_per_magnetic_atom": 0}, {"order": "the ground state's order (spins opposed in all of the Cr–Cr pairs at 3.21 Å, all at 3.31 Å and all at 6.81 Å)", "energy_meV_per_magnetic_atom": 1.2}, {"order": "spins opposed in all of the Cr–Cr pairs at 3.21 Å, all at 3.31 Å and none at 6.81 Å", "energy_meV_per_magnetic_atom": 5.5}]}, "structure": {"cell": {"a": 8.124, "b": 6.195, "c": 7.882, "beta": 116.54}, "sites": [["Ni", "4e", 0.1138, 0.1508, 0.0584], ["Cr", "4e", 0.0306, 0.5288, 0.8159], ["Te", "4e", 0.2177, 0.7586, 0.1468], ["Te", "4e", 0.3062, 0.236, 0.8945]], "relaxed_in": "r²SCAN+rVV10", "starting_structure": "a calculated one from the Alexandria database"}, "ground_state": {"method": "r²SCAN+rVV10", "program": "dft", "energy_above_hull_meV_per_atom": 74}, "notes_on_the_results": {"notes": ["By their coarse meshes of k-points, the list's energies can be several meV off.", "Spins are opposed in all of the Cr–Cr pairs at 3.18 Å and in all at 3.23 Å. The spins form alternating (1 1 −1) layers, 2.0 to 2.6 Å apart.", "This is the lowest state found from 51 collinear starts. The list's distances and energies, per Cr, are from rougher runs with fewer k-points, on the structure relaxed from parallel spins. With the two compared states relaxed and with the full k-points, this state lies 44 meV per Cr below the state whose large Cr spins are parallel. The order that is lowest in the list ends 27 meV per Cr above this one. The list leaves out further states, from +38 up.", "This order ends lower than in the list, after a relaxation that strains the crystal by up to 3.1% and shifts atoms by up to 0.09 Å."]}}